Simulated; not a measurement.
{"step": "CCHCHC* → 2 CHC*", "face": "Ir(100)", "about": "Part of a network of reactions for the thermal atomic layer deposition of Ir on itself. The slab was cut from the crystal at rev-vdW-DF2's lattice (a = 3.859 Å), and is 7.7 Å thick, with its lowest 60% of atoms held. In rev-vdW-DF2 its surface energy is 22% above that of the lowest face that was tried, (111). In rev-vdW-DF2's tests of this slab with Cl, CO and an adatom, a finer k-mesh than the energies' moved an energy of adsorption by up to 0.009 eV (0.5%), a wider cell (where the site was the same) by 0.02 eV (0.9%), and more held layers by 0.06 eV (3.3%), where the percentages are of those energies' mean size. This face is as it was cut. A real clean Ir(100) takes on a denser, nearly hexagonal top layer, which many adsorbates undo, and which wasn't calculated.", "method": "Plane-wave PAW DFT in our DFT code. rev-vdW-DF2 made the structures and vibrations, from starts that learned potentials proposed, and r²SCAN+rVV10, optB88-vdW and RPBE are single points on those structures. optB88-vdW is close kin to rev-vdW-DF2, so their agreement shows little, and RPBE has no dispersion, so it binds large fragments too weakly. A star marks what is adsorbed. Each fragment is alone in its cell on a clean face, where a film that grows is crowded and rough. Energies are electronic, with no zero-point energy unless they say so. The slab is Ir80, with its lowest 48 atoms held, in a cell of 1.19 nm² by 22.5 Å, with a dipole correction. Its k-mesh is 2×2 shifted for structures and 3×3 shifted for energies, which are extrapolated from a Gaussian smearing of 0.2 eV. Each energy had a search for lower electronic states. rev-vdW-DF2's also tested for a magnet, and the other methods have spin only where it found one. Wavenumbers are with the slab held still, so by the reduced mass the stretch of a bond to one of its atoms is too low, by up to about half where that atom is much the lighter. Reactants and products are each at their lowest found, and apart, from runs that aren't among those timed here. Atoms count as bonded within 1.22 times the sum of their covalent radii plus 0.1 Å, and hollows of different stacking aren't told apart.", "search": "The learned potential PET-MAD began 18 scans and 40 guesses with the bonds half made, and refined the lowest, which it also tried at 24 other places. Another learned potential climbed from 32 copies of the lowest tops. DFT tried 2 of the lowest paths, and a lower one may exist. Moves between sites and conformers are taken to be faster than the step. One calculator jumped between all these structures, which is the likely cause of any warning on its trajectory's energy.", "known_errors": ["Against 15 barriers of small molecules on Ru, Rh, Ir and NiAl, derived from measurements (three are those of functionals that match molecular beams, one of them RPBE), the mean absolute error was 0.41 eV (46% of the mean size) in rev-vdW-DF2, 0.50 (55%) in r²SCAN+rVV10, 0.35 (39%) in optB88-vdW and 0.16 (18%) in RPBE. On average rev-vdW-DF2 put the 7 from the gas 0.56 eV (77%) too low, the 5 splittings on the surface 0.29 eV (31%) too low and the 3 recombinations 0.28 eV (22%) too high. In rev-vdW-DF2, 29 differences between them of over 0.2 eV (0.87 on average) were 58% off, and 86% had the right sign. So rev-vdW-DF2 missed our pass mark (0.2 eV and 25%, with differences under 50% off and 85% right in sign). RPBE met it. Trends between faces are barely tested. No measured case had a halogen, a precursor or a large ligand, or was on Mo or a silicide.", "A random 162 steps were searched again on PET-MAD alone, about three times as hard and from another seed. In rev-vdW-DF2 its top was over 0.1 eV lower (about 14% of a typical barrier) in 24, and that much higher in 11. Only 10 of the lower ones were converged saddles that lead to the products, and those were at most 0.5 eV lower.", "As a test of the program alone, VASP made r²SCAN+rVV10 single points on the same structures for 1099 steps of smaller fragments without spin. Its barriers differed from our DFT code's by a mean 0.004 eV (0.6% of their mean size), and by at most 0.03."], "outcome": "The top is a saddle that was converged on DFT's forces, with a negative curvature along its mode. DFT relaxations from its two sides gave the structures before and after it. Those could stop at 0.05 eV/Å, so either may be a shelf and no true minimum.", "top_above_the_reactants_eV": {"rev-vdW-DF2": 1.3, "r²SCAN+rVV10": 1.35, "optB88-vdW": 1.29, "RPBE": 1.37, "range": "0.08 eV, 6% of their mean size (0.06 eV without RPBE)"}, "reaction_energy_eV": {"rev-vdW-DF2": -0.29, "r²SCAN+rVV10": -0.35, "optB88-vdW": -0.3, "RPBE": -0.27, "range": "0.08 eV, 26% of their mean size (0.06 eV without RPBE)", "signs": "agree"}, "rates": {"about": "By transition-state theory, at kT/h over the highest in free energy of the top and the two sides, with no tunnelling, diffusion or count of equivalent paths. Where two fragments meet, a constant is per site, and is to be multiplied by both coverages. The adsorbate's atoms vibrate harmonically on a rigid slab, with imaginary modes and those under 50 cm⁻¹ raised to that, which understates the entropy of what is loosely bound.", "°C": [200, 300, 400], "forward": {"rev-vdW-DF2_zero_point_change_to_the_top_eV": -0.1, "rev-vdW-DF2_prefactor_over_the_top_at_300_°C_per_s": "9.1e+12", "log10_rate_constant_per_s": {"rev-vdW-DF2": [0.1, 2.4, 4.0], "r²SCAN+rVV10": [-0.5, 1.9, 3.6], "optB88-vdW": [0.2, 2.5, 4.1], "RPBE": [-0.6, 1.8, 3.5], "range": [0.8, 0.7, 0.6], "range_without_RPBE": [0.7, 0.6, 0.5]}}, "backward": {"rev-vdW-DF2_zero_point_change_to_the_top_eV": 0.0, "rev-vdW-DF2_prefactor_over_the_top_at_300_°C_per_s": "6.4e+12", "log10_rate_constant_per_s": {"rev-vdW-DF2": [-4.2, -1.2, 0.9], "r²SCAN+rVV10": [-5.4, -2.2, 0.0], "optB88-vdW": [-4.1, -1.2, 0.9], "RPBE": [-4.6, -1.6, 0.6], "range": [1.3, 1.0, 0.9], "range_without_RPBE": [1.3, 1.0, 0.9]}}}, "in_rev-vdW-DF2": {"apart": {"CCHCHC*": "C to 2 Ir; C to 1 Ir (×2); C to 4 Ir", "CHC*": "C to 2 Ir (×2)"}, "along_the_path": {"before": {"eV_against_the_top_on_the_structures_mesh": -1.27, "parting_C2–C4_Å": 1.45, "bonded": "C to 3 Ir (×2); C to 1 Ir (×2)"}, "top": {"eV_against_the_top_on_the_structures_mesh": 0.0, "parting_C2–C4_Å": 2.0, "bonded": "C to 2 Ir (×2); C to 1 Ir (×2)"}, "after": {"eV_against_the_top_on_the_structures_mesh": -1.43, "parting_C2–C4_Å": 2.95, "bonded": "C to 2 Ir (×4)"}}, "at_the_top": {"bonds_to_the_slab_Å": {"C1–Ir(s)": [1.98, 2.01], "C2–Ir(s)": [2.09], "C4–Ir(s)": [2.08], "C6–Ir(s)": [1.98, 2.01]}, "own_bonds_Å": {"C1–C2": 1.41, "C2–H3": 1.09, "C4–H5": 1.09, "C4–C6": 1.41}, "bader_charge_e": -0.76, "bader_charges_e": {"C1": -0.3, "C2": -0.2, "H3": 0.12, "C4": -0.2, "H5": 0.12, "C6": -0.3}, "work_function_eV": {"clean": 5.81, "with_it": 5.25}, "d_band_centre_of_the_bonded_atoms_when_clean_eV": -2.02, "largest_move_of_a_slab_atom_Å": 0.21, "wavenumbers_cm-1": "659i 166 265 276 447 483 512 516 524 573 652 689 994 998 1198 1218 3087 3088", "structure_Å": "C1 0.00 0.00 1.23; C2 0.36 1.23 1.80; H3 0.01 1.74 2.70; C4 2.36 1.23 1.80; H5 2.72 1.73 2.70; C6 2.73 0.00 1.23; Ir(s) -1.36 -0.89 0.10; Ir(s) 1.36 -0.99 0.15; Ir(s) 1.36 1.99 0.14; Ir(s) 4.09 -0.89 0.10"}}, "run_times": ["a search for a fragment's poses with the learned potential PET-MAD (86 atoms): 403 s on 16 vCPUs (Intel Xeon).", "a search for a step's saddles with the learned potential PET-MAD (86 atoms): 456 s on 16 vCPUs (Intel Xeon).", "rev-vdW-DF2 search for a saddle and its ends in our DFT code, with the learned potential PET-MAD choosing the steps (86 atoms): 1,034 s on 16 vCPUs (Intel Xeon).", "rev-vdW-DF2 relaxation of a slab in our DFT code (80 atoms): 58 s on 16 vCPUs (Intel Xeon).", "rev-vdW-DF2 single point on a slab in our DFT code, with a search for lower electronic states, 3 runs (80 to 86 atoms): 42 to 551 s each on 16 vCPUs (AMD EPYC).", "r²SCAN+rVV10 single point on a slab in our DFT code, with a search for lower electronic states, 2 runs (80 to 86 atoms): 184 to 430 s each on 16 vCPUs (AMD EPYC, Intel Xeon).", "optB88-vdW single point on a slab in our DFT code, with a search for lower electronic states, 2 runs (80 to 86 atoms): 84 to 99 s each on 16 vCPUs (AMD EPYC, Intel Xeon).", "RPBE single point on a slab in our DFT code, with a search for lower electronic states, 2 runs (80 to 86 atoms): 82 to 84 s each on 16 vCPUs (Intel Xeon).", "searches for saddles and their ends with a learned potential, and not DFT (86 atoms): 16 s on one shared H100.", "rev-vdW-DF2 force constants of an adsorbate by finite differences in our DFT code (86 atoms): 1,326 s on 16 vCPUs (Intel Xeon)."]}